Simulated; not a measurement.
{"formula": "LaYNiCu", "space_group": "Amm2", "property": "plasma frequency and Fermi velocity", "method": {"name": "r²SCAN", "program": "The DFT code and BoltzTraP2 26.3.1", "known_error": "In our tests on 28 metals, its plasma frequencies missed the measured ones by 13% in the median and were mostly too high, most of all in the magnets Fe and FeSn, at 1.7 and 2.6 times the measured."}, "notes": ["BoltzTraP2 interpolated the bands from 968 irreducible k-points. The sums over the Fermi surface are at 300 K, without spin–orbit coupling. The plasma frequency is Drude's, unscreened. All electrons are taken to have one mean free path λ, which isn't calculated. Correlations that make electrons heavier are left out."], "structure": {"cell": {"a": 4.382, "b": 3.813, "c": 10.698}, "sites": [["La", "2a", 0, 0, 0], ["Y", "2b", 0.5, 0, 0.272], ["Ni", "2b", 0.5, 0, 0.5732], ["Cu", "2a", 0, 0, 0.7105]], "relaxed_in": "r²SCAN", "starting_structure": "a calculated one from the Alexandria database"}, "values": {"plasma_frequency_eV": 3.66, "rms_fermi_velocity_1e5_m_per_s": 3.52, "resistivity_times_mean_free_path_1e-16_ohm_m2": 14.2, "lowest_plasma_frequency_eV": 3.1, "highest_plasma_frequency_eV": 4.02, "resistivity_times_mean_free_path_along_best_axis_1e-16_ohm_m2": 11.6, "resistivity_times_mean_free_path_along_worst_axis_1e-16_ohm_m2": 18.2}, "ground_state": {"method": "r²SCAN", "program": "dft", "energy_above_hull_meV_per_atom": 24, "magnetic_order": "none"}, "notes_on_the_results": {"notes": ["The plasma frequency is 4.02 eV along a, 3.80 along b and 3.10 along c, with a root mean square of 3.66. On their own k-mesh, these sums have 0.93 states per eV and atom at the Fermi level.", "The resistivity times λ is 11.6 × 10⁻¹⁶ Ω m² along a, 14.4 along b and 18.2 along c, with a harmonic mean of 14.2."]}, "run_times": {"this_property": ["r²SCAN single point with band energies, 4 runs (4 atoms, 480 k-points): from 17 s (bands at 150 k-points) to 28 s (bands at 320 k-points) on 4 vCPUs (AMD EPYC), summing to 87 s.", "r²SCAN single point with band energies (4 atoms, 480 k-points, bands at 968 k-points): 15 s on 16 vCPUs (AMD EPYC).", "BoltzTraP2, band interpolation and Boltzmann transport, 3 runs (4 atoms, 4 bands): from 4 s (150 irreducible k-points) to 6 s (968 irreducible k-points) on 4 vCPUs (AMD EPYC), summing to 15 s.", "Together these used 11 vCPU-minutes."]}}